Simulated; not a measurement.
{"formula": "Er6IrI10", "space_group": "P-1", "property": "electric field gradients and quadrupole couplings", "method": {"name": "r²SCAN+rVV10", "program": "our DFT code", "known_error": "In our tests on 74 crystals, none a known magnet or with a U, 83 quadrupole couplings lay typically 10% from the measured ones, but small ones can be far off, and in four salts with nearly degenerate d orbitals Fe's Mössbauer splittings were mostly 1.6 to 3 times too large."}, "notes": ["The gradients are for atoms at rest. Vzz is the tensor's principal value of largest size. A coupling is the size of eQVzz/h, for the isotope's tabulated quadrupole moment Q (Stone, IAEA, INDC(NDS)-0833, 2021). A site's number counts its element's sites in the structure's order. The gradients are calculated with harder PAW data than usual, which can change the gradients at elements other than Ir by about a tenth.", "Spin–orbit coupling is left out, which can move the gradients at and beside Ir and I. In our tests it moved some heavy elements' by next to nothing, and Bi's in Bi₂Se₃ by over half.", "The gradient at Ir is less sure than the known error says. In our repeats of gradients over 0.3 × 10²¹ V/m² that passed our other checks, our DFT code's and VASP's sizes differed by over a quarter at 17 of 48 sites of Ni and 12 of 44 of Ir, against 4% of all others.", "The gradients are those of the magnetic state, whose order, uneven filling of the orbitals or slight distortion can give a site a gradient or an asymmetry that the structure's symmetry forbids. Where it makes a site's atoms differ, the largest is given. An NQR line leaves out the hyperfine field of that order, which would split it.", "Any hyperfine field from the 4f moments of Er is left out.", "The remaining notes are on the crystal's structure and ground state.", "Er is calculated as trivalent, with its 4f electrons held in the core, so their moment and levels are left out. Its PAW file is pslibrary's, regenerated with an added f projector that was set by agreement with VASP.", "The ground state's values with spin–orbit coupling are our DFT code's without it, plus the changes that VASP finds in r²SCAN, since our DFT code can't add it with our PAW files that hold 4f electrons in the core.", "r²SCAN+rVV10 can choose the wrong magnetic order, or give one to a crystal that really has none."], "caution": "Some of these results are doubtful; see the notes after them.", "structure": {"cell": {"a": 7.543, "b": 9.436, "c": 9.523, "alpha": 107.67, "beta": 97.14, "gamma": 105.06}, "sites": [["Er", "2i", 0.0295, 0.7185, 0.9169], ["Er", "2i", 0.1139, 0.0403, 0.7551], ["Er", "2i", 0.3552, 0.1274, 0.168], ["Ir", "1a", 0, 0, 0], ["I", "2i", 0.0876, 0.3742, 0.8169], ["I", "2i", 0.211, 0.7333, 0.6446], ["I", "2i", 0.2691, 0.0918, 0.4682], ["I", "2i", 0.3597, 0.46, 0.2767], ["I", "2i", 0.451, 0.8106, 0.093]], "relaxed_in": "r²SCAN+rVV10", "starting_structure": "a calculated one from the Materials Project"}, "values": {"sites": {"Er1": {"Vzz_1e21_V_per_m2": null}, "Er2": {"Vzz_1e21_V_per_m2": null}, "Er3": {"Vzz_1e21_V_per_m2": null}, "I1": {"Vzz_1e21_V_per_m2": -19.4, "asymmetry": 0.84, "isotope": "127I", "quadrupole_coupling_size_MHz": 322, "highest_NQR_line_MHz": 87.5}, "I2": {"Vzz_1e21_V_per_m2": 5.39, "asymmetry": 0.41, "isotope": "127I", "quadrupole_coupling_size_MHz": 89.6, "highest_NQR_line_MHz": 26.1}, "I3": {"Vzz_1e21_V_per_m2": -19.7, "asymmetry": 0.85, "isotope": "127I", "quadrupole_coupling_size_MHz": 327, "highest_NQR_line_MHz": 88.7}, "I4": {"Vzz_1e21_V_per_m2": -11.9, "asymmetry": 0.54, "isotope": "127I", "quadrupole_coupling_size_MHz": 198, "highest_NQR_line_MHz": 56.4}, "I5": {"Vzz_1e21_V_per_m2": 9.73, "asymmetry": 0.24, "isotope": "127I", "quadrupole_coupling_size_MHz": 162, "highest_NQR_line_MHz": 48.0}}}, "ground_state": {"method": "r²SCAN+rVV10", "program": "our DFT code", "energy_above_hull_meV_per_atom": 0, "magnetic_order_without_4f_moments": "ferromagnetic", "kind_of_order_is_decided_in_this_method": false}, "notes_on_the_results": {"notes": ["In 10²¹ V/m², Vzz comes out as −6.64 (asymmetry 0.61) at Er1, −14.9 (asymmetry 0.30) at Er2 and −16.5 (asymmetry 0.46) at Er3. That isn't given as a value, since the 4f electrons are frozen as a round shell, which leaves out their own gradient.", "By Löwdin's projections, Ir's d orbitals hold 7.88 electrons, and dxy + dx²−y² − (dxz + dyz)/2 − dz² is −0.01, with z along the axis of Vzz. These counts move charge from anions to cations, so they compare only between sites with like neighbours, and to about 0.03 electron. A positive imbalance makes Vzz more positive, but uneven p orbitals, which aren't counted, often outweigh it.", "Where the asymmetry is near 1, Vzz's sign and axis say little.", "The remaining notes are on the crystal's structure and ground state.", "The magnetic order is undecided, since no order with opposed spins was tried.", "The ground state's band edges weren't searched for again with spin–orbit coupling, so its gap with that may be too wide.", "In r²SCAN+rVV10, a gap as narrow as this crystal's is often half the real one, or less."]}, "run_times": {"this_property": ["Our DFT code, r²SCAN+rVV10 single point with electric field gradients (17 atoms, 80 k-points, spin-polarised, 800 eV cutoff): 5.9 min on 16 vCPUs (AMD EPYC).", "Our DFT code, r²SCAN+rVV10 single point (17 atoms, 80 k-points, spin-polarised): 2.2 min on 16 vCPUs (AMD EPYC).", "Together these used 2.2 vCPU-hours."]}}